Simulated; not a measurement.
{"step": "cyclo[CCH2CH2CH(O)CHCH2CH2CH]* → cyclo[CCH(O)CH2CH2CCHCH2CH2]* + H*", "face": "Rh(211)", "about": "Part of a network of reactions for the thermal atomic layer deposition of Rh on itself. The slab was cut from the crystal at rev-vdW-DF2's lattice (a = 3.811 Å), and is 8.4 Å thick, with its lowest 50% of atoms held. It has (111) terraces three atoms wide, between (100) steps. In rev-vdW-DF2's tests of this slab with Cl, CO and an adatom, a finer k-mesh than the energies' moved an energy of adsorption by up to 0.02 eV (1.3%), a wider cell (where the site was the same) by 0.006 eV (0.4%), and more held layers by 0.03 eV (1.7%), where the percentages are of those energies' mean size. The clean slab has no moment in rev-vdW-DF2, but r²SCAN+rVV10 has a magnetic state that is 2 meV an atom lower, which isn't used.", "method": "Plane-wave PAW DFT in our DFT code. rev-vdW-DF2 made the structures and vibrations, from starts that learned potentials proposed, and r²SCAN+rVV10, optB88-vdW and RPBE are single points on those structures. optB88-vdW is close kin to rev-vdW-DF2, so their agreement shows little, and RPBE has no dispersion, so it binds large fragments too weakly. A star marks what is adsorbed. Each fragment is alone in its cell on a clean face, where a film that grows is crowded and rough. Energies are electronic, with no zero-point energy unless they say so. The slab is Rh72, with its lowest 36 atoms held, in a cell of 1.07 nm² by 25 Å, with a dipole correction. Its k-mesh is 2×2 shifted for structures and 3×3 for energies, which are extrapolated from a Gaussian smearing of 0.2 eV. Each energy had a search for lower electronic states. rev-vdW-DF2's also tested for a magnet, and the other methods have spin only where it found one. Wavenumbers are with the slab held still, so by the reduced mass the stretch of a bond to one of its atoms is too low, by up to about half where that atom is much the lighter. Reactants and products are each at their lowest found, and apart, from runs that aren't among those timed here. Atoms count as bonded within 1.22 times the sum of their covalent radii plus 0.1 Å, and hollows of different stacking aren't told apart.", "search": "The learned potential PET-MAD began 18 scans and 40 guesses with the bonds half made, and refined the lowest, which it also tried at 24 other places. Another learned potential climbed from 32 copies of the lowest tops. DFT tried 4 of the lowest paths, and a lower one may exist. Moves between sites and conformers are taken to be faster than the step. One calculator jumped between all these structures, which is the likely cause of any warning on its trajectory's energy.", "known_errors": ["Against 15 barriers of small molecules on Ru, Rh, Ir and NiAl, derived from measurements (three are those of functionals that match molecular beams, one of them RPBE), the mean absolute error was 0.41 eV (46% of the mean size) in rev-vdW-DF2, 0.50 (55%) in r²SCAN+rVV10, 0.35 (39%) in optB88-vdW and 0.16 (18%) in RPBE. On average rev-vdW-DF2 put the 7 from the gas 0.56 eV (77%) too low, the 5 splittings on the surface 0.29 eV (31%) too low and the 3 recombinations 0.28 eV (22%) too high. In rev-vdW-DF2, 29 differences between them of over 0.2 eV (0.87 on average) were 58% off, and 86% had the right sign. So rev-vdW-DF2 missed our pass mark (0.2 eV and 25%, with differences under 50% off and 85% right in sign). RPBE met it. Trends between faces are barely tested. No measured case had a halogen, a precursor or a large ligand, or was on Mo or a silicide.", "A random 162 steps were searched again on PET-MAD alone, about three times as hard and from another seed. In rev-vdW-DF2 its top was over 0.1 eV lower (about 14% of a typical barrier) in 24, and that much higher in 11. Only 10 of the lower ones were converged saddles that lead to the products, and those were at most 0.5 eV lower.", "As a test of the program alone, VASP made r²SCAN+rVV10 single points on the same structures for 1099 steps of smaller fragments without spin. Its barriers differed from our DFT code's by a mean 0.004 eV (0.6% of their mean size), and by at most 0.03."], "outcome": "The top is a saddle that was converged on DFT's forces, with a negative curvature along its mode. DFT relaxations from its two sides gave the structures before and after it. Those could stop at 0.05 eV/Å, so either may be a shelf and no true minimum.", "top_above_the_reactants_eV": {"rev-vdW-DF2": 0.28, "r²SCAN+rVV10": 0.2, "optB88-vdW": 0.32, "RPBE": 0.28, "range": "0.12 eV, 44% of their mean size (0.12 eV without RPBE)"}, "reaction_energy_eV": {"rev-vdW-DF2": -0.33, "r²SCAN+rVV10": -0.56, "optB88-vdW": -0.19, "RPBE": 0.31, "range": "0.87 eV, 250% of their mean size (0.37 eV without RPBE)", "signs": "differ, but only by RPBE's"}, "rates": {"about": "By transition-state theory, at kT/h over the highest in free energy of the top and the two sides, with no tunnelling, diffusion or count of equivalent paths. Where two fragments meet, a constant is per site, and is to be multiplied by both coverages. The adsorbate's atoms vibrate harmonically on a rigid slab, with imaginary modes and those under 50 cm⁻¹ raised to that, which understates the entropy of what is loosely bound.", "°C": [200, 300, 400], "forward": {"rev-vdW-DF2_zero_point_change_to_the_top_eV": -0.11, "rev-vdW-DF2_prefactor_over_the_top_at_300_°C_per_s": "1.5e+13", "log10_rate_constant_per_s": {"rev-vdW-DF2": [11.2, 11.6, 11.9], "r²SCAN+rVV10": [12.1, 12.3, 12.5], "optB88-vdW": [10.8, 11.3, 11.6], "RPBE": [10.9, 11.3, 11.5], "range": [1.3, 1.0, 1.0], "range_without_RPBE": [1.3, 1.0, 0.9]}}, "backward": {"rev-vdW-DF2_zero_point_change_to_the_top_eV": 0.06, "rev-vdW-DF2_prefactor_over_the_top_at_300_°C_per_s": "5.5e+13", "log10_rate_constant_per_s": {"rev-vdW-DF2": [6.5, 7.8, 8.8], "r²SCAN+rVV10": [4.9, 6.5, 7.6], "optB88-vdW": [7.6, 8.7, 9.5], "RPBE": [13.0, 13.1, 13.1], "range": [8.1, 6.6, 5.5], "range_without_RPBE": [2.7, 2.2, 1.9]}}}, "in_rev-vdW-DF2": {"apart": {"cyclo[CCH2CH2CH(O)CHCH2CH2CH]*": "O to 1 Rh; C to 1 Rh (×2); C to 2 Rh", "H*": "H to 2 Rh", "cyclo[CCH(O)CH2CH2CCHCH2CH2]*": "O to 2 Rh; C to 2 Rh (×2); C to 1 Rh (×2); H to 1 Rh"}, "along_the_path": {"before": {"eV_against_the_top_on_the_structures_mesh": -0.11, "parting_C4–H5_Å": 1.19, "bonded": "O to 2 Rh; C to 2 Rh (×2); H to 1 Rh; C to 1 Rh"}, "top": {"eV_against_the_top_on_the_structures_mesh": 0.0, "parting_C4–H5_Å": 1.5, "bonded": "O to 1 Rh; C to 2 Rh (×2); H to 1 Rh; C to 1 Rh"}, "after": {"eV_against_the_top_on_the_structures_mesh": -0.64, "parting_C4–H5_Å": 2.71, "bonded": "O to 1 Rh; C to 2 Rh (×2); H to 2 Rh; C to 1 Rh"}}, "at_the_top": {"bonds_to_the_slab_Å": {"O1–Rh(s)": [1.98], "C4–Rh(s)": [2.09, 2.11], "H5–Rh(s)": [1.63], "C12–Rh(s)": [2.19], "C14–Rh(s)": [2.0, 2.12]}, "own_bonds_Å": {"O1–C2": 1.41, "C2–C4": 1.53, "C4–C6": 1.53, "C6–C9": 1.54, "C9–C12": 1.52, "C12–C14": 1.42, "C14–C15": 1.51, "C2–C18": 1.54, "C15–C18": 1.54}, "bader_charge_e": -0.64, "bader_charges_e": {"O1": -0.93, "C2": 0.53, "C4": -0.2, "C6": 0.04, "C9": 0.05, "C12": -0.08, "C14": -0.22, "C15": 0.04, "C18": 0.04}, "work_function_eV": {"clean": 5.15, "with_it": 4.32}, "d_band_centre_of_the_bonded_atoms_when_clean_eV": -1.66, "largest_move_of_a_slab_atom_Å": 0.28, "wavenumbers_cm-1": "695i 57 97 150 171 187 207 228 285 317 334 373 433 467 486 536 605 633 666 688 749 807 810 829 859 898 923 952 996 1004 1039 1066 1072 1142 1172 1178 1199 1234 1240 1259 1271 1294 1304 1315 1379 1408 1417 1419 1448 1899 2769 2893 2895 2918 2937 2954 2967 2985 2992 2999", "structure_Å": "O1 0.00 0.00 1.29; C2 0.52 0.86 2.27; H3 -0.34 1.19 2.91; C4 1.17 2.13 1.72; H5 -0.08 2.97 1.64; C6 1.89 3.04 2.73; H7 1.29 3.12 3.66; H8 1.94 4.05 2.29; C9 3.32 2.56 3.03; H10 3.36 1.98 3.96; H11 3.97 3.44 3.18; C12 3.88 1.73 1.88; H13 4.81 2.11 1.44; C14 3.54 0.38 1.66; C15 2.72 -0.53 2.55; H16 3.38 -0.92 3.34; H17 2.42 -1.41 1.96; C18 1.45 0.07 3.21; H19 0.86 -0.78 3.60; H20 1.71 0.70 4.06; Rh(s) -0.01 0.48 -0.64; Rh(s) 2.49 1.51 0.20; Rh(s) 0.29 3.06 0.06; Rh(s) 4.47 -0.38 0.06"}}, "notes": ["In RPBE the top lies below the reactants or the products, so the barrier is only the rise to the higher of those."], "run_times": ["a search for a fragment's poses with the learned potential PET-MAD (92 atoms): 487 s on 16 vCPUs (AMD EPYC).", "a search for a step's saddles with the learned potential PET-MAD (92 atoms): 702 s on 16 vCPUs (AMD EPYC).", "rev-vdW-DF2 search for a saddle and its ends in our DFT code, with the learned potential PET-MAD choosing the steps, 2 runs (92 atoms): 805 to 1,605 s each on 16 vCPUs (AMD EPYC, Intel Xeon).", "rev-vdW-DF2 relaxation of a slab in our DFT code (72 atoms): 34 s on 16 vCPUs (AMD EPYC).", "rev-vdW-DF2 single point on a slab in our DFT code, with a search for lower electronic states, 3 runs (72 to 92 atoms): 25 to 1,167 s each on 16 vCPUs (AMD EPYC, Intel Xeon).", "r²SCAN+rVV10 single point on a slab in our DFT code, with a search for lower electronic states, 2 runs (72 to 92 atoms): 122 to 342 s each on 16 vCPUs (AMD EPYC).", "optB88-vdW single point on a slab in our DFT code, with a search for lower electronic states, 2 runs (72 to 92 atoms): 38 to 91 s each on 16 vCPUs (AMD EPYC, Intel Xeon).", "RPBE single point on a slab in our DFT code, with a search for lower electronic states, 2 runs (72 to 92 atoms): 29 to 47 s each on 16 vCPUs (AMD EPYC).", "searches for saddles and their ends with a learned potential, and not DFT (92 atoms): 22 s on one shared H100.", "rev-vdW-DF2 force constants of an adsorbate by finite differences in our DFT code, 4 runs (92 atoms): 516 to 2,508 s each on 16 vCPUs (AMD EPYC, Intel Xeon)."]}